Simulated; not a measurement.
{"formula": "CuSnSeF", "space_group": "P4/nmm", "property": "Bader charges", "method": {"name": "r²SCAN, with Bader's analysis of the density", "program": "our DFT code", "known_error": "In our tests on over 100 crystals, our DFT code's and VASP's mean charges of an element differed by 0.01 e in the median, and by about 0.3 e at most, in perchlorates, where our DFT code's match a calculation with all the electrons."}, "notes": ["A Bader charge is not an oxidation state: in a salt it's usually smaller, and in an alloy it also counts how the atoms share the space.", "Our own script averages the atoms' charges, and gives any maximum of the density on a bond between two like atoms of a non-metal or metalloid to those atoms.", "The values leave out spin–orbit coupling.", "The remaining notes are on the crystal's structure and ground state.", "r²SCAN puts Cu's and Ag's filled d levels too high, so such a compound's gap is typically 0.6 to 1.1 eV too narrow, and can close."], "values": {"mean_charges_e": {"Cu": 0.37, "Sn": 1.35, "Se": -0.9, "F": -0.83}, "mean_basin_volumes_Å3": {"Cu": 13.1, "Sn": 19.7, "Se": 24.9, "F": 13.1}}, "structure": {"origin_choice": 2, "cell": {"a": 3.959, "c": 9.03}, "sites": [["Cu", "2a", 0.75, 0.25, 0], ["Sn", "2c", 0.25, 0.25, 0.3337], ["Se", "2c", 0.25, 0.25, 0.8288], ["F", "2b", 0.75, 0.25, 0.5]], "relaxed_in": "r²SCAN", "starting_structure": "a calculated one from the Open Quantum Materials Database"}, "ground_state": {"method": "r²SCAN", "program": "our DFT code", "energy_above_hull_meV_per_atom": 111, "magnetic_order": "none"}, "run_times": {"this_property": ["Our DFT code, r²SCAN single point with Bader charges (8 atoms, 256 k-points): 13 s on 4 vCPUs (AMD EPYC)."]}}